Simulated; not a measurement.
{"formula": "La2MnIr4Ga3", "space_group": "P-4m2", "property": "plasma frequency and Fermi velocity", "method": {"name": "r²SCAN", "program": "The DFT code and BoltzTraP2 26.3.1", "known_error": "In our tests on 28 metals, its plasma frequencies missed the measured ones by 13% in the median and were mostly too high, most of all in the magnets Fe and FeSn, at 1.7 and 2.6 times the measured."}, "notes": ["BoltzTraP2 interpolated the bands from 147 irreducible k-points. The sums over the Fermi surface are at 300 K, without spin–orbit coupling. The plasma frequency is Drude's, unscreened. All electrons are taken to have one mean free path λ, which isn't calculated. Correlations that make electrons heavier are left out.", "These are the figures of the magnetic order that is given, and can change much with that order.", "The remaining notes are on the crystal's structure and ground state.", "r²SCAN can give a metal moments that are too large, or that the real one lacks, and can choose the wrong order."], "values": {"plasma_frequency_eV": 2.51, "rms_fermi_velocity_1e5_m_per_s": 3.75, "resistivity_times_mean_free_path_1e-16_ohm_m2": 31.0, "lowest_plasma_frequency_eV": 2.32, "highest_plasma_frequency_eV": 2.6, "resistivity_times_mean_free_path_along_best_axis_1e-16_ohm_m2": 29.8, "resistivity_times_mean_free_path_along_worst_axis_1e-16_ohm_m2": 33.9}, "structure": {"cell": {"a": 4.282, "c": 10.321}, "sites": [["La", "2g", 0, 0.5, 0.2611], ["Mn", "1a", 0, 0, 0], ["Ir", "1c", 0.5, 0.5, 0.5], ["Ir", "1d", 0, 0, 0.5], ["Ir", "2g", 0, 0.5, 0.8674], ["Ga", "1b", 0.5, 0.5, 0], ["Ga", "2g", 0, 0.5, 0.6231]], "relaxed_in": "r²SCAN", "starting_structure": "a calculated one from the Alexandria database"}, "ground_state": {"method": "r²SCAN", "program": "dft", "energy_above_hull_meV_per_atom": 0, "magnetic_order": "antiferromagnetic"}, "notes_on_the_results": {"notes": ["The plasma frequency is 2.60 eV in the ab plane and 2.32 along c, with a root mean square of 2.51. On their own k-mesh, these sums have 0.32 states per eV and atom at the Fermi level.", "The resistivity times λ is 29.8 × 10⁻¹⁶ Ω m² in the ab plane and 33.9 along c, with a harmonic mean of 31.0."]}, "run_times": {"this_property": ["r²SCAN single point with band energies, 5 runs (20 atoms, 288 k-points, spin-polarised): from 71 s (bands at 30 k-points) to 4.5 min (bands at 320 k-points) on 16 vCPUs (AMD EPYC), summing to 13 min.", "BoltzTraP2, band interpolation and Boltzmann transport, 3 runs (20 atoms, 16 bands): from 3 s (30 irreducible k-points) to 4 s (72 irreducible k-points) on 4 vCPUs (AMD EPYC), summing to 10 s.", "Together these used 3.5 vCPU-hours."]}}